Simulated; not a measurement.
{"formula": "Ti8AlSb2", "space_group": "C2/m", "property": "orbital make-up of the electronic states", "method": {"name": "r²SCAN, with Löwdin's projections of the states", "program": "our DFT code", "known_error": "In our tests on 61 crystals, our DFT code and VASP agreed within 0.05 eV on a centre and 1 point on a share nine times in ten, but another choice of orbitals often changes a share by 10 to 60% of itself, and typically moves a centre by 0.1 eV, or by 0.3 for an early metal's d and 0.7 for a metal's p."}, "notes": ["Our DFT code projects the states on free atoms' orbitals, made orthogonal by Löwdin's method, and our own script averages over energy, so counts and shares are approximate.", "A shell's centre is the mean energy of the middle 80% of its filled states, over all its element's atoms, and its marks are the means around their 10% and 90% points. Its count includes its share of the bonds, so a formally empty shell has one too.", "Energies are from the Fermi level, and states are counted down to −17 eV. A shell may have gaps between its marks, so its centre is a mean and needn't be a level. Weight in a distant band can pull a mark far out, and the centre too.", "Densities of states are of both spins, and are converged to about 5%, except beside narrow peaks and in dips. Those at the Fermi level are averaged over about 0.1 eV, so beside a steep edge they take in its tail.", "The rest of the states lies in shells that aren't named, such as most elements' outer s, or in no orbital, as between the atoms. Most metals' empty p shells aren't projected on, so their neighbours' counts and shares take in part of that weight.", "These states are calculated without spin–orbit coupling, which would split Sb 5p.", "The remaining notes are on the crystal's structure and ground state.", "r²SCAN can give a metal moments that are too large, or that the real one lacks, and can choose the wrong order."], "caution": "The crystal's structure or ground state is in some doubt; see the notes after the results.", "structure": {"cell": {"a": 15.623, "b": 3.877, "c": 7.027, "beta": 110.88}, "sites": [["Ti", "4i", 0.0785, 0, 0.4465], ["Ti", "4i", 0.1738, 0, 0.9237], ["Ti", "4i", 0.359, 0, 0.7928], ["Ti", "4i", 0.4588, 0, 0.241], ["Al", "2a", 0, 0, 0], ["Sb", "4i", 0.2929, 0, 0.3363]], "relaxed_in": "r²SCAN", "starting_structure": "a calculated one from the Alexandria database"}, "values": {"filled_shells": {"Ti 3d": {"electrons_per_atom": 3.0, "centre_eV": -1.33, "lower_mark_eV": -3.6, "upper_mark_eV": -0.3}, "Al 3p": {"electrons_per_atom": 2.7, "centre_eV": -2.4, "lower_mark_eV": -4.3, "upper_mark_eV": -0.9}, "Sb 5s": {"electrons_per_atom": 1.6, "centre_eV": -10.37, "lower_mark_eV": -11.3, "upper_mark_eV": -7.2}, "Sb 5p": {"electrons_per_atom": 3.8, "centre_eV": -3.74, "lower_mark_eV": -5.3, "upper_mark_eV": -1.6}}, "states_at_the_fermi_level_per_eV_per_atom": 0.53, "mean_states_per_eV_per_atom_in_ranges_from_the_fermi_level": {"−1.5 to 0 eV": 1.14, "−0.3 to 0 eV": 0.72, "0 to 0.3 eV": 0.61, "0 to 1.5 eV": 1.03}, "shares_at_the_fermi_level_percent": {"Ti 3d": 86, "Sb 5p": 4, "Al 3p": 2, "the rest": 8}, "states_at_the_fermi_level_per_eV_per_atom_of_its_element": {"Ti 3d": 0.63, "Al 3p": 0.11, "Sb 5s": 0.011, "Sb 5p": 0.1}}, "ground_state": {"method": "r²SCAN", "program": "our DFT code", "energy_above_hull_meV_per_atom": 71, "magnetic_order": "antiferromagnetic"}, "notes_on_the_results": {"notes": ["Within 1.5 eV of the Fermi level the density of states, per eV and atom and averaged over about 0.1 eV, is highest (1.57) at −1.05 eV. It stays above half of that from −1.53 to −0.18 eV, which reaches beyond those 1.5 eV. Within 1.5 eV of the Fermi level it is lowest (0.53) at the Fermi level.", "The remaining notes are on the crystal's structure and ground state.", "In its magnetic order, a distortion strains the crystal by up to 0.3% and shifts atoms by up to 0.01 Å, which is averaged out in the structure that is given."]}, "run_times": {"this_property": ["Our DFT code, r²SCAN single point with density of states (22 atoms, 150 k-points, 810-point k-mesh for the density of states, spin-polarised): 10 min on 16 vCPUs (Intel Xeon)."]}}